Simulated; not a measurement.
{"formula": "SrHgI2", "space_group": "R-3m", "property": "Bader charges", "method": {"name": "r²SCAN+rVV10, with Bader's analysis of the density", "program": "our DFT code", "known_error": "In our tests on over 100 crystals, our DFT code's and VASP's mean charges of an element differed by 0.01 e in the median, and by about 0.3 e at most, in perchlorates, where our DFT code's match a calculation with all the electrons."}, "notes": ["A Bader charge is not an oxidation state: in a salt it's usually smaller, and in an alloy it also counts how the atoms share the space.", "Our own script averages the atoms' charges, and gives any maximum of the density on a bond between two like atoms of a non-metal or metalloid to those atoms.", "The values leave out spin–orbit coupling.", "The remaining notes are on the crystal's structure and ground state.", "The gap of a halide in r²SCAN+rVV10 is typically 25 to 35% too narrow, by our tests."], "caution": "The crystal's structure or ground state is in some doubt; see the notes after the results.", "values": {"mean_charges_e": {"Sr": 1.53, "Hg": -0.02, "I": -0.76}, "mean_basin_volumes_Å3": {"Sr": 20.3, "Hg": 49.4, "I": 53.7}}, "structure": {"cell": {"a": 4.688, "c": 28.266}, "sites": [["Sr", "3a", 0, 0, 0], ["Hg", "3b", 0, 0, 0.5], ["I", "6c", 0, 0, 0.2682]], "relaxed_in": "r²SCAN+rVV10", "starting_structure": "a calculated one from the Alexandria database"}, "ground_state": {"method": "r²SCAN+rVV10", "program": "our DFT code", "energy_above_hull_meV_per_atom": 122, "magnetic_order": "none"}, "notes_on_the_results": {"notes": ["The remaining notes are on the crystal's structure and ground state.", "The crystal's strongest bonds, judged by their lengths, formed layers before its relaxation, and now form a three-dimensional network."]}, "run_times": {"this_property": ["Our DFT code, r²SCAN+rVV10 single point with Bader charges (4 atoms, 256 k-points): 18 s on 4 vCPUs (Intel Xeon)."]}}